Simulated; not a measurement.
{"formula": "LiLa2US6", "space_group": "P2_1/c", "property": "band gap", "method": {"name": "HSE06, without phonons or spin–orbit coupling", "program": "dft", "known_error": "We have no test on such magnets, and in our tests on four magnetic dioxides of actinides HSE06 missed the measured gap by 0.3 eV on average."}, "notes": ["Whether the gap is direct is judged in the zone of the magnetic cell, which is twice as large as the crystal's primitive cell and folds its bands.", "Spin–orbit coupling, which is left out, splits a partly filled f shell, and may change this gap markedly.", "The remaining notes are on the crystal's structure and ground state.", "A partly filled 5f shell has several states in r²SCAN, and a calculation can end in one that is up to 0.1 eV per atom above the lowest, with another gap and another ranking of the magnetic orders.", "The ground state's moments on uranium are the spins alone, without the orbital moments that spin–orbit coupling brings. The real moments on uranium, and their order, may be quite different, or they may vanish.", "r²SCAN puts the filled 5f levels of uranium too high and the empty ones too low, so the real gap may be much wider than r²SCAN's.", "r²SCAN can choose the wrong magnetic order, or give one to a crystal that really has none."], "caution": "The crystal's structure or ground state is in some doubt; see the notes after the results.", "structure": {"cell": {"a": 6.682, "b": 7.344, "c": 11.56, "beta": 123.26}, "sites": [["Li", "2a", 0, 0, 0], ["La", "4e", 0.2118, 0.0937, 0.7462], ["U", "2d", 0.5, 0, 0.5], ["S", "4e", 0.1235, 0.1831, 0.4414], ["S", "4e", 0.259, 0.6934, 0.4363], ["S", "4e", 0.3738, 0.04, 0.2461]], "relaxed_in": "r²SCAN", "starting_structure": "a calculated one from the Alexandria database"}, "values": {"band_gap_eV": 2.72, "gap_type": "indirect", "least_direct_gap_eV": 2.79, "band_gap_with_spin_orbit_eV": null}, "ground_state": {"method": "r²SCAN", "program": "dft", "energy_above_hull_meV_per_atom": 12, "band_gap_eV": 1.39, "band_gap_with_spin_orbit_eV": 1.19, "magnetic_order": "antiferromagnetic"}, "notes_on_the_results": {"notes": ["HSE06 with spin–orbit coupling isn't set up here for magnets. The change that the coupling makes in r²SCAN would leave a gap of 2.52 eV, but what it does to this partly filled shell there needn't hold in HSE06.", "The remaining notes are on the crystal's structure and ground state.", "The ground state's band edges weren't searched for again with spin–orbit coupling, so its gap with that may be too wide."]}, "run_times": {"this_property": ["HSE06 single point with band energies, 2 runs (40 atoms, 9 k-points, bands at 7 k-points, spin-polarised): 27 to 36 min each on 32 vCPUs (Intel Xeon).", "PBEsol+U single point, 2 runs (40 atoms, 3 k-points, spin-polarised): 80 to 83 s each on 4 vCPUs (Intel Xeon).", "PBEsol+U search for the lowest filling of the orbitals (40 atoms, 3 k-points, spin-polarised, light settings): 1.7 min on 4 vCPUs (Intel Xeon).", "Together these used 34 vCPU-hours."]}}